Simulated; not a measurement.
{"formula": "CsSrUCl6", "space_group": "P-31c", "property": "effective masses", "method": {"name": "r²SCAN+U without spin–orbit coupling or phonons, as the bare bands' conductivity masses, averaged over each edge's carriers at 300 K", "program": "The DFT code and BoltzTraP2 26.3.1"}, "notes": ["A carrier's mass is the harmonic mean over directions.", "The distance to the next band is the least at one k-point, among the states within 0.1 eV of the edge.", "A density-of-states mass is that of one band with both spins which would hold as many carriers.", "The moments are held in their order, which a real crystal may have lost at 300 K. Another order, even of nearly the same energy, can halve or double a heavy mass.", "Values are capped at 50 mₑ. A heavier mass is only rough, and the interpolation's noise can make it far too light.", "These masses can depend strongly on the U, and with the same U two codes differed by a quarter in one of our tests. Real carriers in such a crystal may hop as small polarons, which are left out.", "In reality an actinide's 5f bands are much changed by spin–orbit coupling and by correlation, which are left out, so the figures for any edge that is made of them are only a rough guide.", "Coordinates of k are in the reciprocal axes of the conventional cell.", "The remaining notes are on the crystal's structure and ground state.", "The ground state's moments on uranium are the spins alone, without the orbital moments that spin–orbit coupling brings. The real moments on uranium, and their order, may be quite different, or they may vanish.", "In our tests on UO₂, CeO₂ and CeF₃, the gap in r²SCAN+U was about 1 to 3 eV too narrow (against the measured gaps in Chen and Kaltsoyannis, J. Phys. Chem. C 126, 11426, 2022; Lukens et al., Chemical Science, 2023; and Itoh et al., Journal of Luminescence, 2009).", "With spin–orbit coupling a gap in r²SCAN+U is usually too narrow, so it needn't be nearer the real one than the gap without.", "r²SCAN+U can choose the wrong magnetic order, or give one to a crystal that really has none."], "caution": "Some of these results are doubtful; see the notes after them.", "structure": {"cell": {"a": 7.535, "c": 14.601}, "sites": [["Cs", "2b", 0, 0, 0], ["Sr", "2c", "1/3", "2/3", 0.25], ["U", "2d", "2/3", "1/3", 0.25], ["Cl", "12i", 0.0117, 0.3829, 0.6425]], "relaxed_in": "r²SCAN+U (U = 1 eV on uranium)", "starting_structure": "a calculated one from the Alexandria database"}, "values": {"electron_mass_mₑ": 20, "electron_masses_by_direction_mₑ": {"in the ab plane": 14, "along c": "over 50"}, "electron_density_of_states_mass_mₑ": 11, "effective_density_of_conduction_states_at_300_K_per_cm3": 9.3e+20, "conduction_bottom_at": "M", "distance_to_the_next_conduction_band_of_its_spin_eV": 0.0, "distance_to_the_conduction_bottom_of_the_other_spin_eV": 0.31, "hole_mass_mₑ": "over 50", "hole_masses_by_direction_mₑ": {"in the ab plane": "over 50", "along c": "over 50"}, "hole_density_of_states_mass_mₑ": 34, "effective_density_of_valence_states_at_300_K_per_cm3": 5e+21, "valence_top_at": "near k = (0.33, 0.33, 0.14)", "distance_to_the_next_valence_band_of_its_spin_eV": 0.0, "distance_to_the_valence_top_of_the_other_spin_eV": "over 3"}, "ground_state": {"method": "r²SCAN+U", "program": "dft", "energy_above_hull_meV_per_atom": 40, "magnetic_order": "ferromagnetic", "kind_of_order_is_decided_in_this_method": false}, "notes_on_the_results": {"notes": ["Electrons, whose edge lies at M: 13.9 mₑ in the ab plane and 230 along c, with a harmonic mean of 20.2. Their density-of-states mass, that of one band with both spins which would hold as many carriers as all their valleys do, is 11.1 mₑ. At the edge's own wavevector, the next band of its spin lies 0.02 eV higher. Among the states within 0.1 eV of the edge, that vertical distance falls to zero. The other spin's edge lies about 0.31 eV higher.", "The valence band comes within 0.02 eV of its top at M too.", "Holes, whose edge lies at a point near k = (0.33, 0.33, 0.14): 650 mₑ in the ab plane and 1500 along c, with a harmonic mean of 800. Their band comes within 0.02 eV of that edge at M, where the gap counts as direct. Their density-of-states mass, that of one band with both spins which would hold as many carriers as all their valleys do, is 34.2 mₑ. At the edge's own wavevector, the next band of its spin lies 0.01 eV lower. Among the states within 0.1 eV of the edge, that vertical distance falls to zero. The other spin's edge lies about 3.40 eV lower.", "HSE06 puts the conduction bottom at Γ, so the electrons' masses may differ from these.", "The remaining notes are on the crystal's structure and ground state.", "The magnetic order is undecided, since the lowest states are too close to rank with confidence. The spins lie 7.5 Å or more apart and hardly couple, so they would be paramagnetic at all but the lowest temperatures."], "on_the_method": {"known_error": "We have no test on magnets or on bands as narrow as its electrons' and holes', whose masses depend strongly on the functional and the U, and whose real carriers often hop as small polarons."}}, "run_times": {"this_property": ["r²SCAN+U single point with band energies, 6 runs (18 atoms, 75 k-points, spin-polarised): from 21 s (bands at 1 k-point) to 6.0 min (bands at 320 k-points) on 16 vCPUs, summing to 14 min.", "BoltzTraP2, band interpolation and Boltzmann transport (18 atoms, 18 bands, 70 irreducible k-points): 11 s on 4 vCPUs (Intel Xeon).", "Together these used 3.6 vCPU-hours."]}}